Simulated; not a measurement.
{"formula": "Na2TlCl5", "space_group": "Cmcm", "property": "electric field gradients and quadrupole couplings", "method": {"name": "r²SCAN+rVV10", "program": "dft", "known_error": "In our tests on 74 crystals, 83 quadrupole couplings of various elements lay typically 10% from the measured ones, and within 25% four times in five, though small ones can be far off."}, "notes": ["The gradients are for atoms at rest. Vzz is the tensor's principal value of largest size. A coupling is the size of eQVzz/h, for the isotope's tabulated quadrupole moment Q (Stone, IAEA, INDC(NDS)-0833, 2021). A site's number counts its element's sites in the structure's order.", "Spin–orbit coupling is left out, which can move the gradients at and beside Tl. In our tests it moved some heavy elements' by next to nothing, and Bi's in Bi₂Se₃ by over half.", "We haven't compared a gradient at Tl with measurement, so the known error doesn't cover it.", "The remaining notes are on the crystal's structure and ground state.", "The gap of a halide in r²SCAN+rVV10 is typically 25 to 35% too narrow, by our tests."], "structure": {"cell": {"a": 5.442, "b": 13.176, "c": 12.792}, "sites": [["Na", "8f", 0, 0.1566, 0.0707], ["Tl", "4c", 0, 0.8127, 0.25], ["Cl", "4c", 0, 0.2798, 0.25], ["Cl", "8f", 0, 0.0516, 0.6125], ["Cl", "8f", 0, 0.3173, 0.5976]], "relaxed_in": "r²SCAN+rVV10", "starting_structure": "a calculated one from the Alexandria database"}, "values": {"sites": {"Na": {"Vzz_1e21_V_per_m2": 0.6, "asymmetry": 0.4, "isotope": "23Na", "quadrupole_coupling_size_MHz": 1.5, "highest_NQR_line_MHz": 0.772}, "Tl": {"Vzz_1e21_V_per_m2": 28.4, "asymmetry": 0.13}, "Cl1": {"Vzz_1e21_V_per_m2": 12.8, "asymmetry": 0.02, "Vzz_axis": "along a (towards a neighbouring Tl)", "isotope": "35Cl", "quadrupole_coupling_size_MHz": 25.3, "highest_NQR_line_MHz": 12.7}, "Cl2": {"Vzz_1e21_V_per_m2": 17.2, "asymmetry": 0.14, "Vzz_axis": "towards a neighbouring Tl", "isotope": "35Cl", "quadrupole_coupling_size_MHz": 34.0, "highest_NQR_line_MHz": 17.1}, "Cl3": {"Vzz_1e21_V_per_m2": 13.7, "asymmetry": 0.22, "Vzz_axis": "towards a neighbouring Tl", "isotope": "35Cl", "quadrupole_coupling_size_MHz": 27.1, "highest_NQR_line_MHz": 13.6}}}, "ground_state": {"method": "r²SCAN+rVV10", "program": "dft", "energy_above_hull_meV_per_atom": 42, "magnetic_order": "none"}, "notes_on_the_results": {"notes": ["By Löwdin's projections, Cl1's p orbital along the axis of Vzz holds 1.67 electrons, and the two across it 1.93 each on average; Cl2's p orbital along the axis of Vzz holds 1.63 electrons, and the two across it 1.94 each on average; Cl3's p orbital along the axis of Vzz holds 1.67 electrons, and the two across it 1.93 each on average. These counts move charge from anions to cations, so they compare only between sites with like neighbours, and to about 0.03 electron. In our tests such counts followed large changes of a gradient, but not always those of about 10%."]}, "run_times": {"this_property": ["r²SCAN+rVV10 single point with electric field gradients (16 atoms, 80 k-points): 38 s on 4 vCPUs (Intel Xeon).", "r²SCAN+rVV10 single point (16 atoms, 80 k-points): 58 s on 4 vCPUs (Intel Xeon).", "Together these used 6.4 vCPU-minutes."]}}